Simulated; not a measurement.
{"material": "amorphous SiO₂/largely crystalline HfO₂ with an oxide layer of 50% Ac and 50% Tl, at 3.6×10¹⁴ cations/cm²", "family": "thinner and thicker dipole layers between amorphous silica and largely crystalline hafnia", "design": {"dopant": "Ac", "codopant": "Tl", "share": 50, "cations": 4}, "added_cations_1e14_per_cm2": {"Ac": 1.81, "Tl": 1.81}, "method": "Learned potentials made this structure. NEP89 quenched the two films, and PET-MAD relaxed them, and then, with every mass set to 25 u, melted the middle of the stack at 5000 K, held it at 3200 K for 4.5 ps, cooled it to 1400 K in 9 ps and then to 100 K, and relaxed it. r²SCAN at 500 eV (PAW, Γ point, dipole correction) then relaxed it for up to 12 steps, towards 0.12 eV/Å. Atoms tagged 0 stayed where the potentials put them, and those tagged 2 moved as one body. The undoped stacks' and crystalline oxides' values were calculated beforehand in the DFT code, with the same PAW files. A threshold shift is the vacuum step of a blank, which is the same stack with a layer of HfO₂, less this stack's. The blank's layer has as many cations as this one. What HSE06 adds to the blank is taken from a blank with eight. No cell was tested for whether bonds still join the silica to the hafnia.", "check_against_measurements": "At this dose the method failed its check. With La, Al and Y, mean shifts from the blank were 0.165 V off, where predicting no shift gives 0.166, though the three came out in the measured order. From the stack with no layer, which wasn't the check's zero, they were 0.05 V off. The measured values were interpolated or scaled from other doses, and the other elements and quantities are unchecked at this one. No measured shift was compared for Ac. No measured shift was compared for Tl.", "limits": "There is no silicon channel, gate metal or fixed charge, and the layer was put at the interface by hand. The potentials have no explicit long-range electrostatics. PET-MAD's energies favour large dipoles more than r²SCAN's do, so it probably exaggerates differences between layers. The slab's free faces can set its gap. The melt's height is fixed by an assumed volume for each oxide, which the added thickness mostly repeats.", "note": "This is one small glass. Its step scatters from glass to glass by 0.6 to 1.2 V, depending on the layer, so only the mean of many is a prediction. A state's shares are as the DFT code divides it among the atoms, and another division would give other shares.", "zero_of_the_shifts": "The blank only adds HfO₂ to HfO₂, which should shift nothing, yet its vacuum step lies 0.21 ± 0.05 V from that of the stack with no layer, for an unknown cause. So the zero of these shifts is unsure by about that much, and those from the blank were mostly more negative than the measured ones.", "threshold_shift_of_all_cells_V": {"mean": -0.551, "standard_error": 0.073, "cells": 127, "mean_from_the_stack_with_no_layer": -0.332}, "r2SCAN": {"vacuum_step_hafnia_less_silica_eV": -0.55, "slab_gap_eV": 4.13, "highest_filled_state_shares": {"O": 0.95, "Si": 0.04, "Hf": 0.0, "Tl": 0.0, "Ac": 0.01}, "lowest_empty_state_shares": {"O": 0.43, "Si": 0.01, "Hf": 0.34, "Tl": 0.2, "Ac": 0.02}, "threshold_shift_V": -1.065, "largest_force_left_eV_per_angstrom": 0.111, "dopants": {"Ac": {"effective_coordination_number": 5.23, "oxygen_bond_angstrom": 2.5, "share_of_its_oxygens_on_Si": 0.62, "share_of_its_oxygens_on_Hf": 0.62}, "Tl": {"effective_coordination_number": 5.73, "oxygen_bond_angstrom": 2.898, "share_of_its_oxygens_on_Si": 0.86, "share_of_its_oxygens_on_Hf": 0.21}}, "Si_O_Si_bridges": 44, "oxygens_on_one_Si": 8, "O_O_bonds": 0}, "structure_from_the_learned_potentials": {"cell_angstrom": [10.5, 10.5, 28.0], "elements": "O O Si O O O O Si O O O Si O O O Si O Si Si O O O O O O O Si O Si Si O O O Si O O Si O Si O Si O O O O Si O O Si O Si O O O O Si O O Si O O Si Si O O Si Si O Si Si O O O O Hf O O O O O O O O O Hf Hf O Hf Hf O O Hf O Hf O O O Hf O Hf Hf O O O O O O Hf Hf O O O Hf Hf O O Hf O Hf O O Hf O O O Hf O O O O Hf Hf O Hf O O O Hf O O O O Hf Hf O O O Tl Ac O Ac Tl", "tags": "10001001100001100100101100100110101011111001100111110011100001001111001122121112221222121112211211212121222122111212121122221221111222112111212111111111", "positions_angstrom": [[6.384, 9.31, 9.834], [10.329, 9.98, 5.487], [3.38, 1.358, 6.19], [6.757, 5.049, 8.384], [0.818, 9.338, 9.962], [6.169, 8.656, 5.687], [4.841, 9.188, 7.869], [3.225, 7.989, 12.994], [9.852, 6.42, 12.093], [3.032, 5.545, 5.262], [8.821, 7.913, 5.563], [7.364, 7.682, 6.231], [7.902, 3.769, 6.415], [8.079, 7.544, 10.583], [5.692, 1.079, 12.09], [0.332, 0.782, 6.306], [10.494, 8.426, 7.596], [5.915, 2.686, 12.052], [10.331, 9.633, 8.685], [9.469, 2.91, 8.411], [0.872, 2.413, 10.365], [4.723, 3.605, 9.012], [3.746, 6.449, 12.554], [6.064, 1.151, 8.263], [10.488, 4.592, 6.707], [1.016, 7.548, 5.297], [10.356, 3.453, 9.74], [3.54, 8.05, 5.925], [9.413, 3.357, 6.851], [4.898, 5.388, 12.166], [6.77, 4.768, 15.467], [0.295, 0.471, 7.909], [6.162, 5.568, 13.138], [10.304, 8.426, 5.965], [4.551, 3.716, 12.205], [1.853, 0.997, 5.87], [0.778, 9.393, 11.638], [5.35, 5.611, 10.599], [4.95, 10.412, 13.049], [0.657, 4.161, 12.885], [4.711, 1.972, 8.805], [9.912, 2.078, 5.983], [6.963, 6.157, 5.927], [6.584, 3.26, 10.66], [0.792, 4.736, 9.172], [3.625, 4.202, 6.028], [1.872, 6.428, 7.428], [1.895, 8.23, 12.067], [7.707, 8.488, 9.333], [4.391, 9.02, 12.388], [5.969, 4.428, 9.661], [1.146, 0.264, 12.307], [3.558, 1.579, 7.797], [3.666, 2.724, 5.339], [5.821, 10.091, 14.37], [5.452, 10.267, 8.968], [3.698, 0.768, 13.629], [4.324, 0.111, 5.723], [2.386, 6.914, 5.944], [5.187, 4.408, 6.396], [7.48, 7.823, 7.83], [8.808, 7.667, 12.1], [4.714, 9.126, 6.268], [2.556, 3.998, 7.252], [9.77, 8.988, 12.049], [7.15, 4.502, 13.952], [9.812, 4.819, 12.35], [4.417, 0.708, 9.888], [6.7, 4.818, 6.773], [1.29, 4.928, 7.664], [9.393, 4.103, 10.908], [8.803, 9.672, 9.156], [6.424, 5.682, 22.673], [1.174, 8.436, 20.913], [2.905, 3.482, 17.163], [1.166, 5.708, 20.722], [7.862, 7.831, 13.375], [1.147, 4.57, 16.985], [8.68, 4.69, 13.533], [4.678, 8.438, 20.901], [4.676, 0.463, 20.716], [6.424, 0.432, 22.669], [1.516, 2.196, 17.965], [2.922, 5.683, 22.667], [9.927, 9.556, 21.21], [8.172, 1.719, 22.306], [1.136, 7.177, 16.833], [8.173, 6.968, 22.303], [1.068, 0.361, 18.562], [6.692, 1.588, 18.223], [2.882, 4.601, 19.032], [4.674, 1.72, 22.3], [4.673, 3.186, 20.911], [4.782, 0.348, 18.612], [2.973, 2.603, 15.372], [9.924, 8.12, 22.738], [4.647, 4.572, 17.081], [8.075, 0.184, 18.502], [6.422, 8.123, 22.725], [4.757, 6.06, 18.471], [4.674, 6.973, 22.295], [8.325, 9.518, 16.859], [6.422, 2.873, 22.734], [6.358, 9.67, 19.081], [1.17, 3.184, 20.91], [9.921, 5.679, 22.673], [8.18, 8.433, 20.913], [9.971, 8.264, 17.345], [9.919, 4.302, 21.203], [9.92, 2.871, 22.731], [8.33, 3.99, 17.298], [9.965, 6.968, 18.879], [8.179, 5.797, 18.502], [2.92, 4.304, 21.203], [6.562, 6.932, 18.318], [2.927, 8.122, 22.724], [2.888, 8.26, 16.631], [9.927, 0.43, 22.682], [10.18, 3.294, 17.61], [2.92, 10.099, 19.092], [2.921, 2.872, 22.73], [2.927, 9.555, 21.199], [8.179, 0.457, 20.725], [4.675, 5.708, 20.718], [9.92, 9.621, 19.058], [1.172, 1.719, 22.302], [2.928, 0.431, 22.667], [6.829, 3.024, 13.315], [2.974, 7.19, 18.576], [6.414, 4.498, 19.02], [6.341, 3.368, 17.138], [6.424, 4.304, 21.205], [8.17, 3.179, 20.91], [1.171, 6.97, 22.302], [6.045, 2.08, 15.632], [10.068, 4.46, 19.129], [8.171, 5.707, 20.721], [1.312, 5.983, 18.58], [4.562, 7.182, 16.638], [4.194, 10.004, 16.78], [1.169, 0.461, 20.721], [4.271, 2.02, 17.631], [6.43, 9.555, 21.2], [4.369, 1.145, 15.536], [2.988, 8.169, 14.567], [1.141, 9.672, 16.981], [8.67, 6.824, 16.719], [8.24, 0.387, 14.303], [2.031, 2.378, 12.419], [9.636, 1.437, 18.055], [6.714, 7.621, 15.559], [3.003, 7.585, 9.65]]}, "structure_after_r2SCAN": {"cell_angstrom": [10.5, 10.5, 28.0], "elements": "O O Si O O O O Si O O O Si O O O Si O Si Si O O O O O O O Si O Si Si O O O Si O O Si O Si O Si O O O O Si O O Si O Si O O O O Si O O Si O O Si Si O O Si Si O Si Si O O O O Hf O O O O O O O O O Hf Hf O Hf Hf O O Hf O Hf O O O Hf O Hf Hf O O O O O O Hf Hf O O O Hf Hf O O Hf O Hf O O Hf O O O Hf O O O O Hf Hf O Hf O O O Hf O O O O Hf Hf O O O Tl Ac O Ac Tl", "tags": "10001001100001100100101100100110101011111001100111110011100001001111001122121112221222121112211211212121222122111212121122221221111222112111212111111111", "positions_angstrom": [[6.402, 9.309, 9.822], [10.329, 9.98, 5.487], [3.38, 1.358, 6.19], [6.757, 5.049, 8.384], [0.864, 9.326, 9.914], [6.169, 8.656, 5.687], [4.841, 9.188, 7.869], [3.386, 7.961, 12.861], [9.987, 6.409, 11.934], [3.032, 5.545, 5.262], [8.821, 7.913, 5.563], [7.364, 7.682, 6.231], [7.902, 3.769, 6.415], [8.145, 7.52, 10.51], [5.984, 1.02, 11.905], [0.332, 0.782, 6.306], [10.494, 8.426, 7.596], [6.115, 2.64, 11.941], [10.331, 9.633, 8.685], [9.469, 2.91, 8.411], [0.938, 2.366, 10.288], [4.723, 3.605, 9.012], [3.863, 6.384, 12.508], [6.06, 1.147, 8.251], [10.488, 4.592, 6.707], [1.016, 7.548, 5.297], [10.405, 3.411, 9.725], [3.54, 8.05, 5.925], [9.413, 3.357, 6.851], [5.03, 5.337, 12.127], [6.926, 4.682, 15.316], [0.295, 0.471, 7.909], [6.348, 5.53, 13.008], [10.304, 8.426, 5.965], [4.736, 3.648, 12.157], [1.853, 0.997, 5.87], [0.878, 9.365, 11.59], [5.408, 5.595, 10.554], [5.169, 10.32, 12.771], [0.866, 4.23, 12.761], [4.713, 1.971, 8.8], [9.912, 2.078, 5.983], [6.963, 6.157, 5.927], [6.7, 3.227, 10.524], [0.809, 4.727, 9.166], [3.625, 4.202, 6.028], [1.872, 6.428, 7.428], [2.03, 8.205, 11.964], [7.725, 8.494, 9.316], [4.559, 8.925, 12.147], [6.001, 4.402, 9.635], [1.222, 0.213, 12.304], [3.558, 1.579, 7.797], [3.666, 2.724, 5.339], [6.02, 9.996, 14.102], [5.46, 10.266, 8.969], [3.925, 0.682, 13.324], [4.324, 0.111, 5.723], [2.386, 6.914, 5.944], [5.187, 4.408, 6.396], [7.48, 7.823, 7.83], [8.92, 7.627, 11.998], [4.714, 9.126, 6.268], [2.556, 3.998, 7.252], [9.868, 8.954, 11.982], [7.356, 4.485, 13.812], [9.985, 4.825, 12.273], [4.415, 0.706, 9.883], [6.7, 4.818, 6.773], [1.29, 4.928, 7.664], [9.458, 4.056, 10.9], [8.801, 9.695, 9.14], [6.661, 5.502, 22.345], [1.411, 8.256, 20.585], [3.117, 3.33, 16.835], [1.402, 5.528, 20.393], [7.971, 7.773, 13.258], [1.373, 4.43, 16.658], [8.898, 4.724, 13.494], [4.914, 8.258, 20.573], [4.913, 0.282, 20.388], [6.661, 0.252, 22.341], [1.741, 2.047, 17.639], [3.158, 5.503, 22.339], [10.163, 9.376, 20.882], [8.409, 1.538, 21.978], [1.378, 7.048, 16.569], [8.41, 6.787, 21.975], [1.289, 0.225, 18.249], [6.908, 1.424, 17.922], [3.106, 4.429, 18.719], [4.911, 1.54, 21.972], [4.909, 3.006, 20.582], [5.046, 0.213, 18.303], [3.183, 2.448, 15.051], [10.16, 7.94, 22.41], [4.84, 4.412, 16.788], [8.316, 0.052, 18.202], [6.658, 7.943, 22.397], [4.953, 5.887, 18.183], [4.91, 6.792, 21.966], [8.575, 9.414, 16.546], [6.658, 2.693, 22.406], [6.61, 9.511, 18.758], [1.406, 3.003, 20.582], [10.158, 5.498, 22.345], [8.416, 8.252, 20.584], [10.201, 8.107, 17.045], [10.156, 4.122, 20.875], [10.157, 2.691, 22.402], [8.556, 3.812, 16.995], [10.187, 6.813, 18.588], [8.411, 5.634, 18.172], [3.157, 4.124, 20.875], [6.777, 6.756, 18.04], [3.164, 7.942, 22.396], [3.11, 8.176, 16.498], [10.164, 0.25, 22.354], [10.407, 3.141, 17.26], [3.156, 9.898, 18.729], [3.158, 2.692, 22.402], [3.164, 9.375, 20.871], [8.416, 0.277, 20.397], [4.912, 5.527, 20.389], [10.154, 9.457, 18.74], [1.409, 1.539, 21.974], [3.165, 0.251, 22.339], [7.104, 3.015, 13.127], [3.168, 7.032, 18.371], [6.637, 4.322, 18.708], [6.542, 3.236, 16.851], [6.66, 4.124, 20.876], [8.407, 2.999, 20.582], [1.407, 6.789, 21.974], [6.272, 1.937, 15.334], [10.308, 4.286, 18.795], [8.408, 5.527, 20.393], [1.523, 5.814, 18.275], [4.721, 7.021, 16.425], [4.545, 9.839, 16.496], [1.406, 0.28, 20.393], [4.49, 1.865, 17.307], [6.667, 9.375, 20.871], [4.611, 0.987, 15.247], [3.21, 8.201, 14.421], [1.351, 9.562, 16.666], [8.898, 6.685, 16.443], [8.428, 0.418, 14.033], [2.172, 2.33, 12.377], [9.883, 1.302, 17.797], [6.878, 7.692, 15.458], [3.049, 7.489, 9.629]]}, "run_times": ["melt and quench of 2 cells with the learned potential PET-MAD, 64 runs (152 atoms): 2,760 to 8,044 s each on 4 vCPUs (AMD EPYC).", "r²SCAN relaxation, 127 runs (152 atoms): 263 to 1,882 s each on 16 vCPUs (AMD EPYC, Intel Xeon).", "HSE06 single point, 4 runs (152 atoms): 665 to 1,235 s each on 16 vCPUs (AMD EPYC, Intel Xeon)."]}